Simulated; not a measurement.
{"formula": "C16H6AuCuF10N2", "space_group": "P1", "property": "relaxed structure and formation energy", "method": {"name": "r²SCAN+rVV10", "program": "dft", "known_error": "On molecular and organic crystals with hydrogen in our tests, none with a Hubbard U, it put 14 formation energies 0.1 eV per atom below their measured enthalpies, and made volumes 5% too small, on average. Its competing phases and elements may have used any of our builds. Put on one zero, their energies agreed within 0.13 meV per atom in nine of ten, but about one magnetic run in fifty ended in another state."}, "notes": ["The values with spin–orbit coupling rest on a further run, with no atom moved. All the others leave it out.", "The hull is built from a list of measured and predicted phases of these elements, in the same method. Most of those were relaxed by a learned potential and then loosely by DFT, which in a few left the potential's cell as it was.", "In our tests the cohesive energies of 22 transition metals missed by 0.4 eV per atom on average, and a compound carries its elements' errors in proportion.", "The cohesive energy is relative to free atoms, and not to free molecules.", "An organic compound can lie far above the hull and still keep, since its bonds change only over high barriers.", "The groups are judged by their atoms' distances, and leave out bonds to metals.", "A label such as C1 counts that element's sites, in the structure's order.", "Our list of phases has no other structure of this formula, so none was compared.", "r²SCAN+rVV10 puts Cu's and Ag's filled d levels too high, so such a compound's gap is typically 0.6 to 1.1 eV too narrow, and can close."], "structure": {"cell": {"a": 6.357, "b": 7.461, "c": 8.744, "alpha": 83.52, "beta": 88.26, "gamma": 78.82}, "sites": [["Cu", "1a", 0.0013, -0.0016, 0.0004], ["Au", "1a", 0.4398, 0.9968, 0.9951], ["C", "1a", 0.0936, 0.6344, 0.8821], ["C", "1a", 0.1389, 0.4686, 0.8087], ["C", "1a", 0.1689, 0.1076, 0.5111], ["C", "1a", 0.2042, 0.9322, 0.4661], ["C", "1a", 0.2077, 0.2523, 0.4067], ["C", "1a", 0.2828, 0.2174, 0.2608], ["C", "1a", 0.2759, 0.9053, 0.3176], ["C", "1a", 0.32, 0.0444, 0.2096], ["C", "1a", 0.5655, 0.949, 0.7821], ["C", "1a", 0.6041, 0.7772, 0.729], ["C", "1a", 0.6134, 0.0891, 0.6769], ["C", "1a", 0.6871, 0.0646, 0.5283], ["C", "1a", 0.6817, 0.7445, 0.5829], ["C", "1a", 0.7397, 0.525, 0.1753], ["C", "1a", 0.7221, 0.8905, 0.4808], ["C", "1a", 0.8069, 0.3574, 0.1062], ["N", "1a", 0.0547, 0.7695, 0.9383], ["N", "1a", 0.8692, 0.2217, 0.0541], ["H", "1a", -0.0103, 0.4359, 0.7712], ["H", "1a", 0.2427, 0.4875, 0.7091], ["H", "1a", 0.2212, 0.3544, 0.8881], ["H", "1a", 0.6292, 0.5034, 0.2702], ["H", "1a", 0.6586, 0.6343, 0.0912], ["H", "1a", 0.88, 0.5666, 0.2192], ["F", "1a", 0.0958, 0.1386, 0.6524], ["F", "1a", 0.173, 0.4224, 0.4495], ["F", "1a", 0.17, 0.7905, 0.566], ["F", "1a", 0.303, 0.7315, 0.2808], ["F", "1a", 0.3157, 0.365, 0.1643], ["F", "1a", 0.5855, 0.2622, 0.7157], ["F", "1a", 0.5663, 0.6284, 0.822], ["F", "1a", 0.7153, 0.5755, 0.5376], ["F", "1a", 0.7219, 0.2078, 0.4302], ["F", "1a", 0.7954, 0.8621, 0.339]], "relaxed_in": "r²SCAN+rVV10", "before_relaxation": {"source": "a measured one from the Crystallography Open Database", "space_group": "P1", "cell": {"a": 6.69, "b": 7.678, "c": 8.785, "alpha": 84.41, "beta": 88.64, "gamma": 79.22}, "sites": [["Cu", "1a", 0, 0, 0], ["Au", "1a", 0.4388, 0.9987, 0.9961], ["C", "1a", 0.1023, 0.6476, 0.8748], ["C", "1a", 0.145, 0.4826, 0.815], ["C", "1a", 0.1753, 0.1025, 0.507], ["C", "1a", 0.2127, 0.9368, 0.459], ["C", "1a", 0.217, 0.2385, 0.4051], ["C", "1a", 0.271, 0.2136, 0.2567], ["C", "1a", 0.2821, 0.9069, 0.3116], ["C", "1a", 0.3152, 0.0443, 0.2093], ["C", "1a", 0.5582, 0.9559, 0.7857], ["C", "1a", 0.5957, 0.7889, 0.7265], ["C", "1a", 0.6089, 0.088, 0.6771], ["C", "1a", 0.6877, 0.0641, 0.5328], ["C", "1a", 0.694, 0.7451, 0.5896], ["C", "1a", 0.723, 0.5196, 0.1809], ["C", "1a", 0.7262, 0.8898, 0.4893], ["C", "1a", 0.8095, 0.355, 0.1017], ["N", "1a", 0.02, 0.7736, 0.9309], ["N", "1a", 0.834, 0.2213, 0.0536], ["H", "1a", 0.0235, 0.4339, 0.8146], ["H", "1a", 0.1963, 0.4978, 0.7126], ["H", "1a", 0.246, 0.4035, 0.8773], ["H", "1a", 0.5975, 0.505, 0.2307], ["H", "1a", 0.6992, 0.6218, 0.1066], ["H", "1a", 0.8185, 0.5373, 0.2555], ["F", "1a", 0.0959, 0.1368, 0.6465], ["F", "1a", 0.1585, 0.4099, 0.4496], ["F", "1a", 0.1724, 0.7972, 0.5604], ["F", "1a", 0.3028, 0.7419, 0.272], ["F", "1a", 0.311, 0.356, 0.165], ["F", "1a", 0.5676, 0.2623, 0.7126], ["F", "1a", 0.5719, 0.6434, 0.8219], ["F", "1a", 0.7098, 0.5853, 0.5458], ["F", "1a", 0.7185, 0.1999, 0.438], ["F", "1a", 0.7935, 0.8639, 0.3472]]}}, "values": {"formation_energy_eV_per_atom": -0.473, "energy_above_hull_meV_per_atom": 397, "cohesive_energy_eV_per_atom": 5.02, "band_gap_eV": 2.73, "gap_is_direct": true, "least_direct_gap_eV": 2.73, "density_g_per_cm3": 2.78, "volume_Å3_per_atom": 11.23, "magnetic_order": "none", "formation_energy_with_spin_orbit_eV_per_atom": -0.472, "band_gap_with_spin_orbit_eV": 2.65, "least_direct_gap_with_spin_orbit_eV": 2.65, "covalent_groups_of_non_metals_per_formula_unit": {"C2H3N": 2, "C6F5": 2}, "dimensions_of_bonding": 0, "is_polar": true, "nearest_neighbours_Å": {"C–H": 1.09, "C–N": 1.15, "C–F": 1.34, "C–C": 1.38, "Cu–N": 1.82, "Au–C": 2.05}, "neighbours": {"Cu": "2 N at 1.82 Å (164° apart) and 1 Au at 2.78 Å", "Au": "2 C at 2.05 Å (179° apart) and 1 Cu at 2.78 Å [4 more C at 3.02 to 3.04 Å]", "C1 and C16": "1 N at 1.15 Å and 1 C at 1.43 Å (N–C–C 177 to 178°)", "C2 and C14": "3 H at 1.09 Å and 1 C at 1.43 Å", "C3, C4, C5, C6, C7, C10, C11, C12, C13 and C15": "1 F at 1.34 to 1.36 Å and 2 C at 1.38 to 1.39 Å", "C8 and C9": "2 C at 1.39 Å (114 to 115° apart) and 1 Au at 2.05 Å", "N1 and N2": "1 C at 1.15 Å and 1 Cu at 1.82 Å (C–N–Cu 170 to 172°)", "H1, H2, H3, H4, H5 and H6": "1 C at 1.09 Å", "F1, F2, F3, F4, F5, F6, F7, F8, F9 and F10": "1 C at 1.34 to 1.36 Å"}, "lowest_mixture_of_other_formulas": [{"formula": "C", "share_of_atoms": 0.413}, {"formula": "NH4(HF)3F", "space_group": "R3c", "share_of_atoms": 0.286, "formation_energy_eV_per_atom": -1.365, "structure_is_from": "the Materials Project"}, {"formula": "CF4", "space_group": "C2/c", "share_of_atoms": 0.159, "formation_energy_eV_per_atom": -2.036, "structure_is_from": "the Materials Project"}, {"formula": "CuF2", "space_group": "P2_1/c", "share_of_atoms": 0.083, "formation_energy_eV_per_atom": -1.855, "structure_is_from": "the Materials Project"}, {"formula": "N2", "space_group": "P4_2/mnm", "share_of_atoms": 0.032, "formation_energy_eV_per_atom": -0.047, "structure_is_from": "the Materials Project"}, {"formula": "Au", "share_of_atoms": 0.028}], "energy_above_that_mixture_meV_per_atom": 397}, "measured": ["Measured at 173 K: a = 6.690 Å, b = 7.678 Å, c = 8.785 Å, α = 84.41°, β = 88.64° and γ = 79.22° (Dalton Transactions, 2009; COD 7002165). The relaxed volume is 8.4% smaller. In the measured cell, the relaxed fractional coordinates put every atom but H within 0.22 Å of its measured place, and every H within 0.57 Å. A measured place of H is often rough, above all where it was found with X-rays, which hardly see H and put it too near the atom that it is bonded to. One C atom's nearest C in the measured crystal lies at 1.40 Å, and in the relaxed one those two lie 1.43 Å apart. One C atom's nearest F in the measured crystal lies at 1.31 Å, and in the relaxed one those two lie 1.34 Å apart. Either the calculation or the measurement may be at fault, since published coordinates are often much less sure than the cell.", "Measured: volume 12.25 Å³/atom (173 K, diffraction)."], "notes_on_the_results": {"notes": ["DFT reaches this structure both by itself and after a learned potential has taken the relaxation's first steps. No distortion of lower symmetry was looked for, except any that an order of spins or orbitals brings, so the crystal may be unstable against one.", "Its volume ends 8% smaller than in the measured structure from which it began. The calculation leaves out thermal and zero-point expansion.", "The strongest bonds, judged by their lengths, form separate CuAuC₁₆N₂H₆F₁₀ groups, and the shortest contact between those is H–F at 2.42 Å. Between atoms other than H it is F–F at 2.84 Å.", "The formation energy is relative to fcc Cu, fcc Au, graphite, N₂ molecules, H₂ molecules and F₂ molecules.", "No moments survive from a start with parallel spins.", "The band gap is direct, at the zone-boundary point k = (0, 0.5, 0). Here k is in the reciprocal axes of the conventional cell."]}, "run_times": {"relaxation_and_ground_state": ["The learned potential PET-MAD, first guess at the structure, which DFT may not use (36 atoms): 43 s on 4 vCPUs (AMD EPYC).", "r²SCAN+rVV10 single point, 3 runs (36 atoms): from 9 s (18 k-points) to 22 s (24 k-points, spin-polarised) on 16 vCPUs (AMD EPYC), summing to 48 s.", "r²SCAN+rVV10 relaxation, 4 runs (36 atoms): from 11 s (24 k-points, 2 steps) to 45 s (24 k-points, 12 steps) on 16 vCPUs (AMD EPYC), summing to 1.7 min.", "r²SCAN+rVV10 single point with band energies, 2 runs (36 atoms, 24 k-points): 14 s (bands at 24 k-points) and 31 s (bands at 114 k-points) on 16 vCPUs (AMD EPYC).", "r²SCAN+rVV10+SOC single point with band energies (36 atoms, 18 k-points, bands at 11 k-points): 29 s on 16 vCPUs (AMD EPYC).", "Together these used 63 vCPU-minutes."]}}